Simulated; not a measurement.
{"formula": "GaAlAs2", "space_group": "P-4m2", "property": "a dopant's or impurity's charge states, levels and formation energy", "of": {"defect": "Zn on Ga's site"}, "series": ["Guests on Ga's site in GaAlAs2 (P-4m2)", "Zn on Ga's site in different crystals"], "results": {"r²SCAN": {"method": {"name": "r²SCAN supercell at one k-point, searched from several starting structures in PBEsol, corrected for its size, and set against HSE06's band edges, with the energies of the states that are stable or nearly so from a larger supercell of 96 atoms at four k-points", "program": "VASP 6.6.1 for the supercells and the alignment of the band edges, and our DFT code for the host's permittivities, gap in HSE06 and competing phases, with our own scripts for the search, the relaxations and the size correction", "known_error": "As it's run here, 23 levels of single acceptors were 0.20 eV from measured ones on average, or 48% of their mean depth, and mostly too deep. It gave no value for 1 more, which may be the harder ones. The tests of the method as it's run here weren't blind: the calculation, and our rules for which values count, were refined after results on those cases had been seen, though nothing was fitted to them. With earlier builds and no larger supercell, a blind test missed our pass mark on 15 acceptors, whose depths were 0.20 eV from measured ones on average (75% of the mean depth), and mostly too large. Formation energies were checked only for 8 interstitial 3d metals in Si, and were 0.43 eV (16%) from measured ones on average, and mostly too low.", "formation_energies": "They are VASP's, all shifted by under 0.01 eV, which is our DFT code's difference from it on single points at a charge of −1, each with its own elements. That is because VASP's PAW files here are lighter."}, "values": {"host_band_gap_in_HSE06_eV": 1.85, "stable_charges": [0, -1], "transition_levels": [{"charges": "0/-1", "rests_on": "a hydrogen-like model with r²SCAN's band mass", "above_valence_band_eV": 0.04, "below_conduction_band_eV": 1.81, "kind": "shallow acceptor"}], "formation_energy_with_fermi_level_at_valence_band_top_eV": {"0": 0.77, "-1": 0.8}, "formation_energy_with_fermi_level_in_mid_gap_eV": -0.12, "growth_for_these_energies": {"favours_the_defect": "most", "chemical_potentials_from_elements_at_0_K_eV": {"Zn": -0.22, "Ga": -0.68}, "in_equilibrium_with": ["solid Zn₃As₂ from the Materials Project", "solid ZnAs₂ from the Materials Project", "solid GaAs from the Materials Project"]}}, "bader_charges": {"method": "Bader's partition of r²SCAN's density in our DFT code, on VASP's structures and spins, in units of e. They are usually much smaller than formal charges.", "by_the_cell's_charge": {"−1": {"guest": 0.59, "atom_that_it_replaces": 0.79, "nearest_neighbours": [{"element": "As", "count": 4, "mean_charge": -1.51, "in_the_perfect_crystal": -1.45}]}}}, "second_code": {"method": "Our DFT code repeated the stable states in r²SCAN as single points on VASP's structures and spins, with its own PAW files and its own energies of the elements. It then searched each for a lower electronic state, with the spin free and the atoms held. The structures, the band edges, any change in a larger supercell and any hydrogen-like estimate are taken from the first calculation, so those aren't checked.", "formation_energy_from_the_elements_in_mid_gap": {"VASP_eV": 0.34, "dft_eV": 0.34, "difference_as_percent": -0.9}, "search_by_charge": {"−1": "It found no state more than 0.05 eV lower."}}}, "HSE06": {"method": {"name": "HSE06 supercell at one k-point, with the atoms relaxed from where r²SCAN left them after a search in PBEsol, and corrected for its size, with r²SCAN's changes of energy in a larger supercell of 96 atoms at four k-points", "program": "Our DFT code, after the semilocal runs in VASP 6.6.1, with our own scripts for the search, the relaxations and the size correction", "known_error": "As it's run here, 22 levels of single acceptors were 0.12 eV from measured ones on average, or 29% of their mean depth. It gave no value for 2 more, which may be the harder ones. The tests of the method as it's run here weren't blind: the calculation, and our rules for which values count, were refined after results on those cases had been seen, though nothing was fitted to them."}, "values": {"host_band_gap_eV": 1.85, "stable_charges": [0, -1], "transition_levels": [{"charges": "0/-1", "above_valence_band_eV": 0.21, "below_conduction_band_eV": 1.63, "doubt": "Its hole may be widely spread, which in so small a cell makes it too deep"}]}}, "DD-RSH-CAM": {"method": {"name": "DD-RSH-CAM supercell at one k-point, with the atoms relaxed from where r²SCAN left them after a search in PBEsol, and corrected for its size, with r²SCAN's changes of energy in a larger supercell of 96 atoms at four k-points", "program": "Our DFT code, after the semilocal runs in VASP 6.6.1, with our own scripts for the search, the relaxations and the size correction", "known_error": "As it's run here, 20 levels of single acceptors were 0.53 eV from measured ones on average, or 122% of their mean depth, and mostly too deep. We count that as a miss. It gave no value for 4 more, which may be the harder ones. The tests of the method as it's run here weren't blind: the calculation, and our rules for which values count, were refined after results on those cases had been seen, though nothing was fitted to them."}, "values": {"host_band_gap_eV": 2.01, "stable_charges": [0, -1], "transition_levels": [{"charges": "0/-1", "above_valence_band_eV": 0.29, "below_conduction_band_eV": 1.72, "doubt": "Its hole may be widely spread, which in so small a cell makes it too deep"}]}}}, "agreement": "The functionals r²SCAN, HSE06 and DD-RSH-CAM agree that this defect can turn negative (an acceptor level), and that it is stable at a charge of 0 and −1. A level counts here however deep it is, and needn't dope the crystal. The one level that can be compared is (0/−1): r²SCAN, HSE06 and DD-RSH-CAM put it 2%, 11% and 14% of the way up their gaps, and differ by 12% of the gap. In r²SCAN it is taken as shallow, with a hydrogen-like model's depth. These results aren't independent: the hybrids start from r²SCAN's structures and spins, or from each other's, and try no other charge, and r²SCAN takes HSE06's band edges.", "formation_energy_from_the_elements_in_mid_gap": {"about": "The guest comes from its element at 0 K, and any atom that it replaces returns to its own, so no compound limits their chemical potentials. The Fermi level is in the middle of HSE06's gap, and each method has its own lowest charge there. The elements have r²SCAN's structures and magnetic orders in each method, but for weak moments and moves worth under 0.05 eV, and any change that r²SCAN found in a larger supercell is added in each. Unless it's noted otherwise, the r²SCAN and rev-vdW-DF2 values are VASP's, shifted by our DFT code's difference from it on single points in r²SCAN. The HSE06 value comes from the same code and supercells as its levels, with no dispersion forces. The rev-vdW-DF2 value comes from single points in VASP on r²SCAN's structures and spins, at each charge within 0.5 eV of the lowest in r²SCAN. HSE06's and rev-vdW-DF2's formation energies haven't been checked against measurements.", "r²SCAN": {"program": "VASP, shifted towards our DFT code", "charge": -1, "energy_eV": 0.34}, "HSE06": {"program": "our DFT code", "charge": -1, "energy_eV": 0.38, "by_charge_with_fermi_level_at_valence_band_top_eV": {"0": 1.09, "−1": 1.3}}, "rev-vdW-DF2": {"program": "VASP, shifted towards our DFT code", "charge": -1, "energy_eV": 0.3}, "agreement": {"on_the_sign": "they agree", "spread_eV": 0.08, "spread_as_percent_of_the_mean_size": 24}}, "explaining_quantities": {"about": "These are for the first supercell, and the charges that came out stable, except those whose energy is only an estimate. Each functional relaxes from the last one's structure, and stops once it's predicted to gain under 8 meV more (16 in r²SCAN, after its first step), so distances may be a few hundredths of an Å off its own minimum, or still the last one's. One k-point can split bonds that should be equal, by as much as 6% for a soft centre in a narrow gap, and so a splitting of that size doesn't show a real distortion. A guest's move off its site may be false too. Orbitals are Kohn–Sham ones at the supercell's one k-point, which misses the band edges, and count from that functional's own valence-band top with no correction for the cell's charge, so they aren't transition levels. The nearest atoms needn't all be bonded.", "host_band_edges_on_r²SCAN's_structure_with_the_mean_potentials_aligned": {"r²SCAN": {"valence_band_top_eV": 0.0, "conduction_band_bottom_eV": 1.45}, "HSE06": {"valence_band_top_eV": -0.2, "conduction_band_bottom_eV": 1.65}}, "host_static_permittivity_in_r²SCAN_principal_values": [11.8, 11.8, 11.8], "r²SCAN": {"moments_and_shares": "within VASP's atomic spheres", "nearest_atoms_of_the_replaced_atom_Å": {"As": [2.46, 2.46, 2.46, 2.46]}, "by_charge": {"-1": {"no_atom_moved_in_this_functional": true, "nearest_atoms_Å": {"As": [2.43, 2.43, 2.44, 2.44]}, "guest_off_its_site_Å": 0.01, "largest_move_of_a_host_atom_Å": 0.04, "the_cell's_moment_μB": 0, "highest_filled_orbital": {"eV": 0.01, "percent_on_the_guest": 4}, "lowest_empty_orbital": {"eV": 2.19, "percent_on_the_guest": 1}}}}, "HSE06": {"moments_and_shares": "Hirshfeld's and Voronoi's, in our DFT code", "nearest_atoms_of_the_replaced_atom_Å": {"As": [2.46, 2.46, 2.46, 2.46]}, "by_charge": {"0": {"nearest_atoms_Å": {"As": [2.44, 2.45, 2.47, 2.48]}, "guest_off_its_site_Å": 0.01, "largest_move_of_a_host_atom_Å": 0.04, "the_cell's_moment_μB": 1, "moment_on_the_guest_μB": 0.03, "highest_filled_orbital": {"eV": -0.08, "percent_on_the_guest": 2}, "lowest_empty_orbital": {"eV": 0.26, "percent_on_the_guest": 3}}, "-1": {"nearest_atoms_Å": {"As": [2.46, 2.46, 2.46, 2.46]}, "guest_off_its_site_Å": 0.01, "largest_move_of_a_host_atom_Å": 0.04, "the_cell's_moment_μB": 0, "highest_filled_orbital": {"eV": -0.03, "percent_on_the_guest": 3}, "lowest_empty_orbital": {"eV": 2.55, "percent_on_the_guest": 1}}}}, "DD-RSH-CAM": {"moments_and_shares": "Hirshfeld's and Voronoi's, in our DFT code", "nearest_atoms_of_the_replaced_atom_Å": {"As": [2.46, 2.46, 2.47, 2.47]}, "by_charge": {"0": {"nearest_atoms_Å": {"As": [2.46, 2.46, 2.49, 2.49]}, "guest_off_its_site_Å": 0.01, "largest_move_of_a_host_atom_Å": 0.03, "the_cell's_moment_μB": 1, "moment_on_the_guest_μB": 0.03, "highest_filled_orbital": {"eV": -0.07, "percent_on_the_guest": 2}, "lowest_empty_orbital": {"eV": 0.42, "percent_on_the_guest": 3}}, "-1": {"nearest_atoms_Å": {"As": [2.47, 2.47, 2.47, 2.47]}, "guest_off_its_site_Å": 0.0, "largest_move_of_a_host_atom_Å": 0.04, "the_cell's_moment_μB": 0, "highest_filled_orbital": {"eV": -0.03, "percent_on_the_guest": 3}, "lowest_empty_orbital": {"eV": 2.62, "percent_on_the_guest": 1}}}}}, "structure": {"host": {"relaxed_in": "r²SCAN", "relaxed_by": "our DFT code", "cell": {"a": 4.014, "c": 5.669}, "sites": [["Ga", "1a", 0, 0, 0], ["Al", "1c", 0.5, 0.5, 0.5], ["As", "2g", 0, 0.5, 0.2507]], "starting_structure": "an ordered model of a disordered alloy, made by putting other elements into a structure from the Materials Project or the Crystallography Open Database and relaxing it with the learned potential PET-OMat"}, "defect_in_r²SCAN": {"supercell_vectors_Å": [[-4.014, -8.028, -5.669], [4.014, -8.028, 5.669], [-8.028, 4.014, 5.669]], "the_16_nearest_atoms_from_the_guest_by_charge_Å": {"-1": [["As", 0.0, 1.98, 1.41], ["As", 0.0, -1.98, 1.41], ["As", -1.98, -0.01, -1.41], ["As", 1.98, 0.0, -1.41], ["Ga", -0.01, 3.99, 0.03], ["Ga", 3.99, 0.0, -0.02], ["Ga", 0.0, -3.99, 0.03], ["Ga", -3.99, -0.01, -0.03], ["Al", -2.02, 1.97, -2.82], ["Al", 2.02, 1.98, -2.82], ["Al", -1.98, 2.02, 2.82], ["Al", -1.98, -2.02, 2.83], ["Al", 1.98, -2.03, 2.83], ["Al", -2.03, -1.98, -2.82], ["Al", 2.03, -1.98, -2.83], ["Al", 1.98, 2.03, 2.83]]}}}, "notes": {"on all the methods": ["Charges from +1 to −1 were calculated, in a supercell of 48 atoms whose images lie 10.6 Å apart. There, at one mean-value k-point, away from Γ, VASP relaxed 13 defect structures with PBEsol, and then, with r²SCAN, the best at each charge that the defect held. A relaxation stops, often at its first step in the second functional, once it is predicted to gain under 4 meV more in the first or 8 meV in the second (16 after its first step), and that gain is counted. One that runs out of steps may have up to 50 meV left. The size correction (after Kumagai and Oba) uses a static permittivity of 11.8. Of the structures in PBEsol, 4 began from random distortions, at a charge of −1. Where PBEsol left other forms near the best there, the lowest few were relaxed in r²SCAN too. That stage found no clearly lower state that is counted.", "Only the nearest neighbours are listed, so longer bonds may be left out.", "Every value leaves out spin–orbit coupling, which in r²SCAN narrows the host's gap by 0.10 eV (7%).", "The host was relaxed with its symmetry kept. On a coarser k-mesh that both codes took, VASP's gap with the supercell's PAW files differs from our DFT code's in HSE06 by −0.003 eV (−0.2%), and in DD-RSH-CAM by −0.003 eV (−0.2%).", "DD-RSH-CAM's share of exact exchange comes from the electronic permittivity in r²SCAN, and wasn't made self-consistent. Fitted to the screening in the random-phase approximation on r²SCAN's bands, its inverse range is 1.20 Å⁻¹.", "The search can still miss a lower structure. In 91 settled defects of a random sample, twelve further random starting structures at each charge that they held lowered the least energy at some Fermi level by over 0.1 eV in 11, in r²SCAN's first supercell. The median of those falls was 0.4 eV (17% of the gap), and the largest 1.9 eV. Counting unstable charges too, 27 of 424 states fell by over 0.1 eV. This record's values include no such further random structures.", "To scale any error here, 0.1 eV is 5.4% of this crystal's gap in HSE06. The tests and other runs of ours that the methods' notes cite mostly used earlier builds of the programs."], "on r²SCAN": ["Aligned by the mean electrostatic potential, HSE06's valence-band top lies 0.20 eV below r²SCAN's, and its conduction-band bottom 0.19 eV above r²SCAN's, whose gap is 1.45 eV with the supercell's settings. Unless it is said below, a deep level stays put while those edges move, so its depth changes by that edge's shift.", "With r²SCAN, VASP also relaxed the states that are stable or nearly so in a larger supercell, of 96 atoms whose images lie 13.9 Å apart, and corrected them likewise. That changed their energies by −0.01 eV at −1. In that cell they and the perfect crystal were last relaxed with four k-points in place of one, which by itself changed their energies by up to 0.01 eV. The results include those changes, while the structures are the first cell's. Any other charge takes the change of the nearest one that was repeated. Counting from the valence-band top, the first cell alone gave (0/−1) shallow, about 0.038 eV from the valence-band top by a hydrogen-like model.", "The level (0/−1) is shallow: no deeper state of its hole was found by a search that began in PBEsol, and a hydrogen-like model with a calculated band mass of 0.39 free-electron masses binds it by roughly 0.038 eV.", "At a charge of −1, it has 4 As at 2.43 Å, where Ga had 4 As at 2.46 Å.", "These energies put the crystal 4 meV per atom above its competing phases of other formulas, which is within the functional's error, so it is taken as level with them, which narrows the chemical potentials' range or fixes them.", "With the Fermi level less than 1.04 eV below the conduction-band bottom its energy is below zero, so it would form until it had pushed the Fermi level back.", "The chemical potentials rest on energies at 0 K in r²SCAN, by our DFT code, of the elements, the host and any competing phases, each relaxed within its symmetry and searched for lower magnetic states in small cells. Those phases were picked from lists of known and predicted crystals by earlier calculations and learned potentials' estimates, so one may have been missed. Unmeasured cells that seem to be only the host with a little of the guest weren't counted."], "on HSE06": ["Our DFT code then relaxed the perfect cell and two of the defect's structures in HSE06, on the same lattice. The perfect cell's atoms hardly moved. The valence-band top and the gap of 1.85 eV are HSE06's by our DFT code for the crystal's own cell, whose atoms were relaxed likewise, but on a k-mesh and with its symmetry kept. That hardly changed the gap.", "A carrier is widely spread in the hybrid. In so small a cell such a hole's exchange with itself and the size correction tend to make its level too deep, and it may really be shallow.", "At each structure's end our DFT code searched for a lower electronic state, with the net spin free. The atoms were held in that search, so it can miss a state that is lower only once they have moved. For the states that count it found none more than 0.03 eV lower.", "With r²SCAN, VASP also relaxed the states that are stable or nearly so in a larger supercell, of 96 atoms whose images lie 13.9 Å apart, and corrected them likewise. That changed their energies by −0.01 eV at −1. In that cell they and the perfect crystal were last relaxed with four k-points in place of one, which by itself changed their energies by up to 0.01 eV. HSE06 wasn't run in that cell, and its energies at those charges are given the same changes. Any other charge takes the change of the nearest one that was repeated.", "As the Fermi level rises through the gap, the defect's charge goes from 0 to −1. (0/−1) lies 0.21 eV above the valence-band top and 1.63 eV below the conduction-band bottom. No positive state was found to be stable in the gap.", "Counting from the valence-band top, the study from r²SCAN's energies, in the same gap, has (0/−1) shallow, about 0.038 eV from the valence-band top by a hydrogen-like model.", "At a charge of −1, it has 4 As at 2.46 Å, where Ga had 4 As at 2.46 Å. At a charge of 0, with one unpaired electron and 36% of the atoms' spin on six As, it has 4 As at 2.44 to 2.48 Å, where Ga had 4 As at 2.46 Å.", "The defect's own relaxation in HSE06 gained 0.01 eV at 0 and 0.01 eV at −1. At a charge of 0 a carrier has a wide orbital, which in so small a cell gains up to 0.12 eV too much by exchange with itself, so it may be bound that much less.", "The following capture's numbers are only for information, and aren't settled, since a carrier has a wide orbital, which so small a cell confines. At a charge of 0 the defect can capture an electron from the conduction-band bottom, which frees 1.63 eV. The atoms then move, by 0.6 amu^½ Å in mass-weighted distance, and give 0.06 eV to phonons, so the emission peaks at 1.57 eV. Of that relaxation, 0.03 eV is the correction for the cell's size, mostly for the ions' polarisation beyond it. The motion and its forces are only those within the cell. They relax too little within the cell for the phonons' energy to be told from noise, but by a classical estimate the band is 0.13 eV wide at half its height at 300 K. As it came, that energy is 34 meV, for a Huang–Rhys factor of 1.9, which is only for information. The two states' parabolas cross 9.8 eV up, which is the classical barrier to capture without light. Any error in HSE06's gap passes into these energies."], "on DD-RSH-CAM": ["Our DFT code then relaxed the perfect cell and two of the defect's structures in DD-RSH-CAM, on the same lattice. The perfect cell's atoms moved by up to 0.01 Å, which gained 0.01 eV, and the defect's structures were given the same moves beforehand. The valence-band top and the gap of 2.01 eV are DD-RSH-CAM's by our DFT code for the crystal's own cell, whose atoms were relaxed likewise, but on a k-mesh and with its symmetry kept. That narrowed the gap by 0.01 eV. DD-RSH-CAM's share of exact exchange falls from 100% at short range to 10% at long range, which is the inverse of the crystal's electronic permittivity, and is half way between at 0.4 Å.", "A carrier is widely spread in the hybrid. In so small a cell such a hole's exchange with itself and the size correction tend to make its level too deep, and it may really be shallow.", "At each structure's end our DFT code searched for a lower electronic state, with the net spin free. The atoms were held in that search, so it can miss a state that is lower only once they have moved. For the states that count it found none more than 0.03 eV lower.", "With r²SCAN, VASP also relaxed the states that are stable or nearly so in a larger supercell, of 96 atoms whose images lie 13.9 Å apart, and corrected them likewise. That changed their energies by −0.01 eV at −1. In that cell they and the perfect crystal were last relaxed with four k-points in place of one, which by itself changed their energies by up to 0.01 eV. DD-RSH-CAM wasn't run in that cell, and its energies at those charges are given the same changes. Any other charge takes the change of the nearest one that was repeated.", "As the Fermi level rises through the gap, the defect's charge goes from 0 to −1. (0/−1) lies 0.29 eV above the valence-band top and 1.72 eV below the conduction-band bottom. No positive state was found to be stable in the gap.", "Counting from the valence-band top, the study from r²SCAN's energies, in HSE06's gap of 1.8 eV, has (0/−1) shallow, about 0.038 eV from the valence-band top by a hydrogen-like model.", "At a charge of −1, it has 4 As at 2.47 Å, where Ga had 4 As at 2.46 Å. At a charge of 0, with one unpaired electron and 33% of the atoms' spin on five As, it has 4 As at 2.46 to 2.49 Å, where Ga had 4 As at 2.46 Å.", "The defect's own relaxation in DD-RSH-CAM gained 0.02 eV at 0 and 0.02 eV at −1. At a charge of 0 a carrier has a wide orbital, which in so small a cell gains up to 0.19 eV too much by exchange with itself, so it may be bound that much less.", "The following capture's numbers are only for information, and aren't settled, since a carrier has a wide orbital, which so small a cell confines. At a charge of 0 the defect can capture an electron from the conduction-band bottom, which frees 1.72 eV. The atoms then move, by 0.6 amu^½ Å in mass-weighted distance, and give 0.06 eV to phonons, so the emission peaks at 1.66 eV. Of that relaxation, 0.03 eV is the correction for the cell's size, mostly for the ions' polarisation beyond it. The motion and its forces are only those within the cell. They relax too little within the cell for the phonons' energy to be told from noise, but by a classical estimate the band is 0.13 eV wide at half its height at 300 K. As it came, that energy is 34 meV, for a Huang–Rhys factor of 1.8, which is only for information. The two states' parabolas cross 10.9 eV up, which is the classical barrier to capture without light. Any error in DD-RSH-CAM's gap passes into these energies."]}, "run_times": ["HSE06 single point, with a search for lower states, in our DFT code, 2 runs (48 atoms): 68 to 100 s each on 8 vCPUs (AMD EPYC).", "HSE06 relaxation, with a search for lower states, in our DFT code, 3 runs (48 atoms): 65 to 373 s each on 8 vCPUs (AMD EPYC, Intel Xeon).", "HSE06 band edges of the host in our DFT code (4 atoms): 5 s on 16 vCPUs (AMD EPYC).", "HSE06 relaxation of the host's own cell in our DFT code (4 atoms): 9 s on 8 vCPUs (AMD EPYC).", "HSE06 band edges of the host in our DFT code (4 atoms): 15 s on 8 vCPUs (Intel Xeon).", "DD-RSH-CAM single point, with a search for lower states, in our DFT code, 2 runs (48 atoms): 93 to 183 s each on 8 vCPUs (AMD EPYC, Intel Xeon).", "DD-RSH-CAM relaxation, with a search for lower states, in our DFT code, 3 runs (48 atoms): 120 to 298 s each on 8 vCPUs (AMD EPYC).", "DD-RSH-CAM band edges of the host in our DFT code (4 atoms): 6 s on 16 vCPUs (AMD EPYC).", "DD-RSH-CAM relaxation of the host's own cell in our DFT code (4 atoms): 11 s on 8 vCPUs (AMD EPYC).", "DD-RSH-CAM band edges of the host in our DFT code (4 atoms): 22 s on 8 vCPUs (Intel Xeon).", "HSE06 single point of a reference in our DFT code, 2 runs (2 to 4 atoms): 15 to 23 s each on 8 vCPUs (AMD EPYC).", "r²SCAN single point, with a search for lower states, in our DFT code, 2 runs (48 atoms): 27 to 39 s each on 8 vCPUs (AMD EPYC).", "r²SCAN single point of a reference in our DFT code, 2 runs (2 to 4 atoms): 4 s each on 8 vCPUs (AMD EPYC)."]}